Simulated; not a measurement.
{"subject": "BAs with Ge on 3.12% of the B sites (1.1×10²¹ cm⁻³)", "series": ["Dopants on 3.12% of the B sites of BAs (1.1×10²¹ cm⁻³)", "Ge on B in BAs"], "host": {"name": "BAs", "space_group": "F-43m", "conventional_vectors_ang": {"a": [4.784, 0.0, 0.0], "b": [0.0, 4.784, 0.0], "c": [0.0, 0.0, 4.784]}, "about": "Its lattice was relaxed beforehand in our DFT code, with r²SCAN.", "conduction_edge_at": "0.80 of the way from Γ to X", "valence_edge_at": "Γ"}, "cell": {"about": "One neutral dopant in a periodic cell with the undoped lattice, so the dopants form an ordered array, all of them substitutional, with no pairs, clusters or compensating defects. It doesn't show whether so much can be dissolved, or how much of it would be active in a real sample. In particular, one neutral dopant can't form a negative DX centre by taking another's electron.", "formula": "B31As32Ge", "nearest_dopants_apart_ang": 9.6, "vectors_ang": [[9.569, 0.0, 0.0], [0.0, 9.569, 0.0], [0.0, 0.0, 9.569]]}, "structure": {"method": "r²SCAN in VASP 6.6.1 (our patched build), on a k-mesh of 3×3×3, through Γ, with our own optimiser. PBEsol first relaxed 6 starts with no symmetry in a cell of 64 atoms: the dopant on its site, with its neighbours moved out or in, with a bond broken in either of two ways, and shaken. r²SCAN then relaxed the lowest few there, each with the symmetry that it nearly had, and the best once more with no symmetry and a bond stretched. A form with less symmetry is taken only if it's lower by about 0.03 eV. In r²SCAN, a dopant whose valence differs from the replaced atom's began with a moment, and unless one is given lost it, or was lower without it. A hybrid's own relaxation, which wasn't run, might trap a carrier that this leaves free.", "site": "B site, beside 4 As", "point_group": "-43m", "keeps_the_site's_symmetry": true, "dopant's_move_ang": 0.0, "bonds_ang": ["As 2.315", "As 2.315", "As 2.315", "As 2.315"], "the_replaced_atom's_bonds_ang": ["As 2.072", "As 2.072", "As 2.072", "As 2.072"], "atoms_near_the_dopant_ang": ["Ge 0.000 0.000 0.000", "As -1.336 1.336 -1.336", "As -1.336 -1.336 1.336", "As 1.336 1.336 1.336", "As 1.336 -1.336 -1.336", "B -0.005 2.431 2.431", "B 0.005 2.431 -2.431", "B 0.005 -2.431 2.431", "B -0.005 -2.431 -2.431", "B 2.431 -0.005 2.431", "B 2.431 0.005 -2.431", "B 2.431 2.431 -0.005", "B 2.431 -2.431 0.005", "B -2.431 0.005 2.431", "B -2.431 -0.005 -2.431", "B -2.431 2.431 0.005", "B -2.431 -2.431 -0.005", "As -1.196 1.196 3.593", "As -1.196 3.593 1.196", "As -1.196 -3.593 -1.196", "As -1.196 -1.196 -3.593", "As 1.196 1.196 -3.593", "As 1.196 3.593 -1.196", "As 1.196 -3.593 1.196", "As 1.196 -1.196 3.593", "As 3.593 1.196 -1.196", "As 3.593 -1.196 1.196", "As -3.593 1.196 1.196", "As -3.593 -1.196 -1.196"]}, "lattice_strain": {"method": "r²SCAN in VASP 6.6.1 (our patched build): the doped cell's stress, less the undoped cell's and corrected for the plane waves' cutoff and the forces left on its atoms, over the host's stiffness. This is the strain that would free the cell, to first order, averaged over the dopant's orientations. It includes the free carriers' own effect. The bands below are at the undoped lattice, and the gap's further change is the undoped host's under this strain, in r²SCAN.", "known_error": "Against measured lattices, for 17 dopants in Si, Ge, diamond, GaAs, GaSb and two oxides, the median error in the strain over the dopants' density was 0.25 Å³, or 9%, with every sign right, which passed our check. In those oxides, Nb's in SrTiO₃ was 1% too large, and Sn's in In₂O₃ 37% too small. It has no layered host.", "mean_linear_strain_percent": 0.592, "linear_strain_over_the_dopants'_density_ang3": 5.18, "gap's_further_change_eV": 0.019}, "bands": {"method": "Each method is a self-consistent run in VASP 6.6.1 (our patched build) on the structure above, with a Gaussian smearing of 0.08 eV and no spin–orbit coupling. Our own script unfolds its orbitals by projecting them on the host's Bloch states. A doped cell's band edge is where most of the weight of the host's edge state has gone, so the dopant's own states may lie in the gap beyond it. Where the dopant splits degenerate states, an edge or valley is the mean of those that fold onto one k-point of the cell. Changes are from the same cell with no dopant, and an edge's own shift is against the mean potential at the cores of the host's atoms beyond the dopant's neighbours. A share on an atom is that of the weight within all the atoms' spheres. Carriers count as free where over half of their orbital (or 35%, if that gives a whole number of them) lies on the host's few states nearest the edge, or nearly all on its nearest dozen, and the edge itself holds some. Two filled orbitals that share one such state evenly count as one. The plane waves reach 430 eV, with the PAW files As_GW, B_GW and Ge_d_GW. The undoped host's Fermi surface for that many carriers comes from fine k-meshes of its primitive cell, in the same method, at 0 K, and gives the rigid bands' values. The unfolded band's shift and slope at 4 pairs of k-points then give the values with the dopant, and those with the same carriers in a uniform background in its place. Those points lie away from the array's Bragg planes, on HSE06's surface for the nearest of 0.5, 1, 2 or 3 carriers in the cell. An ordered array also slows an orbital just by mixing in the host's states that it folds nearby, as a random alloy wouldn't. So the slope is divided by that which the same mixture of up to 14 of the nearest would have in the rigid bands. The Fermi level and the edges keep the array's repulsion between those states, except among nearly level ones, whose mean is taken. The optical mass is ne²/ε₀ωp², with ωp unscreened, so a measured plasma edge lies lower by about √ε∞. It has no enhancement by phonons. None of these functionals has the carriers' dynamical screening, which narrows a real doped crystal's gap, and only the hybrid has part of their exchange. The array folds host states near the conduction edge onto each other, and the dopant's self-consistent potential mixes them. The scattering potential is the root-mean-square matrix element between those that first become nearly level, about 0.01 eV from the edge and 0.66 Å⁻¹ apart, times the cell's volume. Where a second band is nearly level at the same wavevector, the mean includes the element with it too, which may be zero by symmetry. In the Born approximation the rate of scattering between them goes as its square. It isn't a mobility, and says nothing of scattering between other states. It's left out where the dopant mixes them strongly with further levels.", "known_error": "The masses missed our check against measured plasma energies: for 10 pairs of host and dopant, HSE06's median error was 32%, and the meta-GGAs' 19 to 34%. In HSE06, Mo in In₂O₃ got no mass, and counts as a miss. P in Ge was within 1%, Sn in In₂O₃ about 10% too light, C in GaAs 45% too heavy, and Nb in SrTiO₃ 65% too light. Two labs' masses for Al in ZnO themselves differ by a factor of 1.8. The rise of the absorption edge, or of the Fermi level over the valence edge, missed our check: for 10 donors in oxides and GaN, HSE06's was always above the measured one, by a median of 0.24 eV, or 82%, and the meta-GGAs' by 0.23 to 0.29 eV. It had the right order in 39 of the 41 pairs of one lab's samples that differ by over 0.05 eV. The gap's narrowing by carriers missed our check: for Si in β-Ga₂O₃ and Zn in GaAs, HSE06 gave only about 12% of that inferred from measurements, and the meta-GGAs about 5%. In our tests on F in ZnO and Al in Si, a cutoff of 620 eV with finer grids moved the meta-GGAs' change of gap, Fermi level and mass by at most 1%. For Al in 54 atoms of Si, a finer k-mesh moved HSE06's by 3%, 1% and under 1%. The array's shape matters. For 147 dopants in two shapes of cell, scaled to one concentration, r²SCAN's change of gap differed by a median of 0.012 eV (28% of it), and for one in ten by over 0.04 eV, or more than its own size. Between two shapes of cell, for 120 donors and acceptors in r²SCAN, the dopant's effect on the Fermi level differed by a median of 0.006 eV (2% of its depth), and for one in ten by over 0.04 eV (9%). Its effect on the mass differed by under 4% of the mass for nine in ten.", "HSE06, a screened hybrid": {"k_mesh": "2×2×2, shifted off Γ", "spin": "It was run without spin.", "outcome": "Each dopant gives 1 free electron to the host's conduction band, or 1.1×10²¹ cm⁻³.", "undoped_gap_eV": 1.825, "gap_change_eV": -0.104, "conduction_edge": {"shift_eV": -0.131, "weight_kept_percent": 98, "on_the_dopant_percent": 5.2}, "valence_edge": {"shift_eV": -0.027, "weight_kept_percent": 99, "on_the_dopant_percent": 2.0}, "free_electrons": {"with_the_dopant": {"fermi_level_above_the_conduction_edge_eV": 0.284, "fermi_level_above_the_valence_edge_eV": 2.004, "optical_mass_in_electron_masses": 0.359, "unscreened_plasma_energy_eV": 2.09}, "undoped_in_a_uniform_background": {"gap_change_eV": -0.03, "fermi_level_above_the_conduction_edge_eV": 0.308, "optical_mass_in_electron_masses": 0.364, "unscreened_plasma_energy_eV": 2.08}, "undoped_with_rigid_bands": {"fermi_level_above_the_conduction_edge_eV": 0.307, "optical_mass_in_electron_masses": 0.366, "unscreened_plasma_energy_eV": 2.07, "states_at_the_fermi_level_per_eV_cm3": 6.7e+21}}, "band_at_the_fermi_surface": {"slope_over_the_undoped_band's": 1.02, "with_only_the_seven_nearest_put_down_to_the_array": 1.02, "with_the_array's_own_slowing": 0.98, "weight_kept_percent": 83, "on_the_dopant_percent": 8.4, "mostly_in_its_shell": "s", "on_the_replaced_atom_when_undoped_percent": 1.4}, "scattering_potential_for_electrons_eV_ang3": 12.0}, "r²SCAN, a meta-GGA": {"k_mesh": "6×6×6, shifted off Γ", "spin": "It was run without spin.", "outcome": "Each dopant gives 1 free electron to the host's conduction band, or 1.1×10²¹ cm⁻³.", "undoped_gap_eV": 1.368, "gap_change_eV": -0.078, "conduction_edge": {"shift_eV": -0.113, "weight_kept_percent": 98, "on_the_dopant_percent": 5.0}, "valence_edge": {"shift_eV": -0.035, "weight_kept_percent": 99, "on_the_dopant_percent": 1.9}, "free_electrons": {"with_the_dopant": {"fermi_level_above_the_conduction_edge_eV": 0.279, "fermi_level_above_the_valence_edge_eV": 1.569, "optical_mass_in_electron_masses": 0.368, "unscreened_plasma_energy_eV": 2.07}, "undoped_in_a_uniform_background": {"gap_change_eV": -0.01, "fermi_level_above_the_conduction_edge_eV": 0.301, "optical_mass_in_electron_masses": 0.37, "unscreened_plasma_energy_eV": 2.06}, "undoped_with_rigid_bands": {"fermi_level_above_the_conduction_edge_eV": 0.301, "optical_mass_in_electron_masses": 0.37, "unscreened_plasma_energy_eV": 2.06, "states_at_the_fermi_level_per_eV_cm3": 6.7e+21}, "rigid_bands'_change_with_spin_orbit_coupling": {"fermi_level's_depth_eV": 0.0, "optical_mass_percent": 0}}, "band_at_the_fermi_surface": {"slope_over_the_undoped_band's": 1.01, "with_only_the_seven_nearest_put_down_to_the_array": 1.01, "with_the_array's_own_slowing": 0.97, "weight_kept_percent": 85, "on_the_dopant_percent": 8.1, "mostly_in_its_shell": "s", "on_the_replaced_atom_when_undoped_percent": 1.4}, "scattering_potential_for_electrons_eV_ang3": 11.0}, "TASK, a meta-GGA made for band gaps": {"k_mesh": "6×6×6, shifted off Γ", "spin": "It was run without spin.", "outcome": "Each dopant gives 1 free electron to the host's conduction band, or 1.1×10²¹ cm⁻³.", "undoped_gap_eV": 1.579, "gap_change_eV": -0.092, "conduction_edge": {"shift_eV": -0.125, "weight_kept_percent": 97, "on_the_dopant_percent": 5.2, "split_between": [{"shift_eV": -0.131, "weight_percent": 88}, {"shift_eV": -0.072, "weight_percent": 9}]}, "valence_edge": {"shift_eV": -0.033, "weight_kept_percent": 99, "on_the_dopant_percent": 1.9}, "free_electrons": {"with_the_dopant": {"fermi_level_above_the_conduction_edge_eV": 0.282, "fermi_level_above_the_valence_edge_eV": 1.77, "optical_mass_in_electron_masses": 0.357, "unscreened_plasma_energy_eV": 2.1}, "undoped_in_a_uniform_background": {"gap_change_eV": -0.02, "fermi_level_above_the_conduction_edge_eV": 0.313, "optical_mass_in_electron_masses": 0.345, "unscreened_plasma_energy_eV": 2.14}, "undoped_with_rigid_bands": {"fermi_level_above_the_conduction_edge_eV": 0.313, "optical_mass_in_electron_masses": 0.345, "unscreened_plasma_energy_eV": 2.14, "states_at_the_fermi_level_per_eV_cm3": 6.2e+21}}, "band_at_the_fermi_surface": {"slope_over_the_undoped_band's": 0.97, "at_each_pair_of_k_points": [0.97, 0.99, 0.96, 0.96], "with_only_the_seven_nearest_put_down_to_the_array": 0.97, "with_the_array's_own_slowing": 0.87, "weight_kept_percent": 78, "on_the_dopant_percent": 8.6, "mostly_in_its_shell": "s", "on_the_replaced_atom_when_undoped_percent": 1.4}, "scattering_potential_for_electrons_eV_ang3": 13.0}, "LAK, a meta-GGA made for gaps and bonding": {"k_mesh": "6×6×6, shifted off Γ", "spin": "It was run without spin.", "outcome": "Each dopant gives 1 free electron to the host's conduction band, or 1.1×10²¹ cm⁻³.", "undoped_gap_eV": 1.719, "gap_change_eV": -0.086, "conduction_edge": {"shift_eV": -0.117, "weight_kept_percent": 97, "on_the_dopant_percent": 5.1, "split_between": [{"shift_eV": -0.121, "weight_percent": 89}, {"shift_eV": -0.065, "weight_percent": 8}]}, "valence_edge": {"shift_eV": -0.031, "weight_kept_percent": 99, "on_the_dopant_percent": 2.0}, "free_electrons": {"with_the_dopant": {"fermi_level_above_the_conduction_edge_eV": 0.265, "fermi_level_above_the_valence_edge_eV": 1.898, "optical_mass_in_electron_masses": 0.387, "unscreened_plasma_energy_eV": 2.02}, "undoped_in_a_uniform_background": {"gap_change_eV": -0.009, "fermi_level_above_the_conduction_edge_eV": 0.292, "optical_mass_in_electron_masses": 0.375, "unscreened_plasma_energy_eV": 2.05}, "undoped_with_rigid_bands": {"fermi_level_above_the_conduction_edge_eV": 0.292, "optical_mass_in_electron_masses": 0.374, "unscreened_plasma_energy_eV": 2.05, "states_at_the_fermi_level_per_eV_cm3": 6.6e+21}}, "band_at_the_fermi_surface": {"slope_over_the_undoped_band's": 0.97, "at_each_pair_of_k_points": [0.96, 0.98, 0.96, 0.96], "with_only_the_seven_nearest_put_down_to_the_array": 0.97, "with_the_array's_own_slowing": 0.88, "weight_kept_percent": 79, "on_the_dopant_percent": 8.4, "mostly_in_its_shell": "s", "on_the_replaced_atom_when_undoped_percent": 1.4}, "scattering_potential_for_electrons_eV_ang3": 11.0}}, "run_times": ["PBEsol relaxation of a doped cell in VASP, 6 runs (64 atoms): 155 to 308 s each on 8 vCPUs (AMD EPYC, Intel Xeon).", "r²SCAN relaxation of a doped cell in VASP (64 atoms): 377 s on 16 vCPUs (AMD EPYC).", "r²SCAN relaxation of a doped cell in VASP (64 atoms): 812 s on 32 vCPUs (Intel Xeon).", "r²SCAN bands of the doped cell in VASP (64 atoms): 455 s on 16 vCPUs (Intel Xeon).", "r²SCAN stress of the doped cell in VASP (64 atoms): 378 s on 16 vCPUs (Intel Xeon).", "r²SCAN stress of the undoped cell in VASP (64 atoms): 303 s on 16 vCPUs (AMD EPYC).", "r²SCAN bands of the undoped cell in VASP (64 atoms): 364 s on 16 vCPUs (Intel Xeon).", "r²SCAN bands of the undoped cell with carriers in a uniform background in VASP (64 atoms): 397 s on 16 vCPUs (AMD EPYC).", "TASK bands of the doped cell in VASP (64 atoms): 334 s on 16 vCPUs (AMD EPYC).", "TASK bands of the undoped cell in VASP (64 atoms): 493 s on 16 vCPUs (Intel Xeon).", "TASK bands of the undoped cell with carriers in a uniform background in VASP (64 atoms): 525 s on 16 vCPUs (Intel Xeon).", "LAK bands of the doped cell in VASP (64 atoms): 315 s on 16 vCPUs (AMD EPYC).", "LAK bands of the undoped cell in VASP (64 atoms): 303 s on 16 vCPUs (AMD EPYC).", "LAK bands of the undoped cell with carriers in a uniform background in VASP (64 atoms): 417 s on 16 vCPUs (Intel Xeon).", "HSE06 bands of the doped cell in VASP (64 atoms): 1,239 s on 32 vCPUs (AMD EPYC).", "HSE06 bands of the undoped cell in VASP (64 atoms): 917 s on 32 vCPUs (AMD EPYC).", "HSE06 bands of the undoped cell with carriers in a uniform background in VASP (64 atoms): 1,306 s on 32 vCPUs (AMD EPYC)."]}